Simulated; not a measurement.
{"formula": "TiF4", "space_group": "C2/c", "property": "orbital make-up of the electronic states", "method": {"name": "r²SCAN+rVV10, with Löwdin's projections of the states", "program": "our DFT code", "known_error": "In our tests on 61 crystals, our DFT code and VASP agreed within 0.05 eV on a centre and 1 point on a share nine times in ten, but another choice of orbitals often changes a share by 10 to 60% of itself, and typically moves a centre by 0.1 eV, or by 0.3 for an early metal's d and 0.7 for a metal's p."}, "notes": ["Our DFT code projects the states on free atoms' orbitals, made orthogonal by Löwdin's method, and our own script averages over energy, so counts and shares are approximate.", "A shell's centre is the mean energy of the middle 80% of its filled states, over all its element's atoms, and its marks are the means around their 10% and 90% points. Its count includes its share of the bonds, so a formally empty shell has one too.", "What a shell has below the lowest energy that is counted, as in the 2s bands of N, O and F, is left out, so its count can be short.", "Energies are from the valence-band top, and states are counted down to −12 eV. A shell may have gaps between its marks, so its centre is a mean and needn't be a level. Weight in a distant band can pull a mark far out, and the centre too.", "The shares of the highest filled and the lowest empty state are means over any states that are degenerate with them. Those within 0.3 eV can differ, since a flatter band nearby can outweigh that state.", "The rest of the states lies in shells that aren't named, such as most elements' outer s, or in no orbital, as between the atoms. Most metals' empty p shells aren't projected on, so their neighbours' counts and shares take in part of that weight.", "The remaining notes are on the crystal's structure and ground state.", "The gap of a halide in r²SCAN+rVV10 is typically 25 to 35% too narrow, by our tests."], "caution": "The crystal's structure or ground state is in some doubt; see the notes after the results.", "values": {"filled_shells": {"Ti 3d": {"electrons_per_atom": 1.8, "centre_eV": -2.32, "lower_mark_eV": -3.3, "upper_mark_eV": -1.0}, "F 2p": {"electrons_per_atom": 5.5, "centre_eV": -1.39, "lower_mark_eV": -3.0, "upper_mark_eV": -0.3}}, "shares_within_0.3_eV_of_the_valence_band_top_percent": {"F 2p": 99, "Ti 3d": 1, "the rest": 1}, "shares_within_0.3_eV_of_the_conduction_band_bottom_percent": {"Ti 3d": 84, "F 2p": 14, "the rest": 2}, "shares_of_the_highest_filled_state_percent": {"F 2p": 99}, "shares_of_the_lowest_empty_state_percent": {"Ti 3d": 88, "F 2p": 11, "the rest": 2}}, "structure": {"cell": {"a": 5.564, "b": 11.514, "c": 4.853, "beta": 124.2}, "sites": [["Ti", "4e", 0, 0.0907, 0.25], ["F", "8f", 0.2163, 0.0499, 0.7059], ["F", "8f", 0.252, 0.1843, 0.265]], "relaxed_in": "r²SCAN+rVV10", "starting_structure": "a calculated one from the Alexandria database"}, "ground_state": {"method": "r²SCAN+rVV10", "program": "our DFT code", "energy_above_hull_meV_per_atom": 30, "magnetic_order": "none"}, "repeats": [{"of": "the analysis of the shells", "report": ["Our own script projected VASP's r²SCAN+rVV10 states of our DFT code's structure on free atoms' orbitals, made orthogonal by Löwdin's method, so counts and shares are approximate.", "Filled states per atom, of the shells that this analysis covers, with their centre, and in brackets their mean energies around the 10% and the 90% mark: Ti 3d, 1.7 electrons at −2.32 eV (−3.27 to −0.99); F 2p, 5.5 electrons at −1.39 eV (−3.02 to −0.26).", "Energies are from the valence-band top, and states are counted down to −12 eV. A shell may have gaps between its marks, and a little weight in a distant band can pull either one far out."]}, {"of": "the analysis of the band edges", "report": ["Our own script projected VASP's r²SCAN+rVV10 states of our DFT code's structure on free atoms' orbitals, made orthogonal by Löwdin's method, so counts and shares are approximate.", "States within 0.3 eV of the valence-band top: 99% F 2p and 1% Ti 3d. The highest filled state itself is 99% F 2p.", "States within 0.3 eV of the conduction-band bottom: 84% Ti 3d and 14% F 2p. The lowest empty state itself is 88% Ti 3d and 11% F 2p.", "The analysis covers only Ti 3d and F 2p, so any other shell, such as the s of Ti, counts among the other orbitals, however large its part."]}], "notes_on_the_results": {"notes": ["The remaining notes are on the crystal's structure and ground state.", "The crystal lies 30 meV per atom above another structure of this formula, one from our own calculations in space group P-42_1m.", "Another structure of this formula, one from the Materials Project in space group Pnma, lies 21 meV per atom below the crystal."]}, "run_times": {"this_property": ["Our DFT code, r²SCAN+rVV10 single point with density of states (10 atoms, 6×6×6 k-mesh, 13×13×13 k-mesh for the density of states): 21 s on 16 vCPUs (AMD EPYC)."]}}